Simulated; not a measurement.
{"formula": "Sr4PdBi2Sb2", "space_group": "C2/m", "property": "Mössbauer parameters", "of": {"nucleus": "121Sb"}, "method": {"name": "r²SCAN+rVV10", "program": "dft", "known_error": "In our tests its isomer shifts missed 16 measured ones by 0.5 mm/s on average, and its quadrupole couplings missed 83 measured ones of various elements, three of them Sb's, by 10% in the median."}, "notes": ["The parameters are for atoms at rest. Velocities are for the γ ray of 37.13 keV. The coupling is eQVzz, for the ground level's tabulated quadrupole moment Q of −543 mb (Stone, IAEA, INDC(NDS)-0833, 2021).", "The isomer shift is against InSb, from the density at the nucleus by a straight line that is fitted to the measured shifts of 16 sites. In our tests that line put InSb itself at +0.47 mm/s, and not at zero. How well it ranks similar crystals hasn't been tested.", "Spin–orbit coupling is left out, which can move the gradients at and beside Bi and Sb. In our tests it moved some heavy elements' by next to nothing, and Bi's in Bi₂Se₃ by over half."], "structure": {"cell": {"a": 12.88, "b": 9.168, "c": 4.997, "beta": 91.58}, "sites": [["Sr", "8j", 0.1281, 0.2318, 0.7411], ["Pd", "2a", 0, 0, 0], ["Bi", "4i", 0.4178, 0, 0.7553], ["Sb", "4i", 0.1861, 0, 0.2456]], "relaxed_in": "r²SCAN+rVV10", "starting_structure": "a calculated one from the Alexandria database"}, "values": {"sites": {"Sb": {"isomer_shift_mm_per_s": 1.07, "quadrupole_coupling_mm_per_s": -5.97, "Vzz_1e21_V_per_m2": 13.6, "asymmetry": 0.31, "Vzz_axis": "along a"}}}, "ground_state": {"method": "r²SCAN+rVV10", "program": "dft", "energy_above_hull_meV_per_atom": 91, "magnetic_order": "none"}, "notes_on_the_results": {"notes": ["By Löwdin's projections, Sb's valence shell holds 1.50 s and 3.90 p electrons, of which the p orbital along the axis of Vzz holds 1.20 electrons, and the two across it 1.35 each on average. These counts move charge from anions to cations, so they compare only between sites with like neighbours, and to about 0.03 electron. In our tests an imbalance of under 0.2 electron followed the gradient poorly. In a few test crystals an s electron was worth about −19 mm/s of shift, and a p electron +1.", "The remaining notes are on the crystal's structure and ground state.", "Spin–orbit coupling takes the ground state's density of states at the Fermi level from 0.05 to 0.10 per eV per atom."]}, "run_times": {"this_property": ["r²SCAN+rVV10 single point with electric field gradients, 2 runs (9 atoms): 18 s (686 k-points) and 74 s (1,458 k-points) on 16 vCPUs.", "r²SCAN+rVV10 single point (9 atoms, 320 k-points): 32 s on 16 vCPUs (Intel Xeon).", "Together these used 33 vCPU-minutes."]}}